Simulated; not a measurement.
{"formula": "Ba4Sc3O10", "space_group": "I4/mmm", "property": "lattice thermal conductivity", "of": {"temperature_K": 300}, "method": {"name": "harmonic phonons by finite displacements in r²SCAN", "program": "Our DFT code for the forces and phonopy 4.13 for the interpolation, with our own scripts for the force constants and sums", "known_error": "In our tests of r²SCAN, 11 of 136 crystals with a measured structure had an imaginary mode, and in 7 crystals whose lowest mode was at 20i to 73i cm⁻¹, VASP's lay within 9 cm⁻¹ of it."}, "notes": ["The electrons are smeared by 0.15 eV, which weakens any anomaly that comes from the Fermi surface.", "The k-points can move a metal's low modes far: in our tests a denser mesh raised one by half in one metal, and made a large imaginary one real in another.", "The spectrum is that of this magnetic state, and weak moments that the real metal lacks could hide an instability.", "Wavevectors q are in the reciprocal axes of the conventional cell.", "The remaining notes are on the crystal's structure and ground state.", "Without a U, r²SCAN can turn an insulating oxide or halide with moments into a metal.", "r²SCAN can give a metal moments that are too large, or that the real one lacks, and can choose the wrong order."], "caution": "Some of these results are doubtful; see the notes after them.", "values": {"conductivity_W_per_m_K": null}, "structure": {"cell": {"a": 4.181, "c": 29.993}, "sites": [["Ba", "4e", 0, 0, 0.2984], ["Ba", "4e", 0, 0, 0.4311], ["Sc", "2a", 0, 0, 0], ["Sc", "4e", 0, 0, 0.1392], ["O", "4c", 0, 0.5, 0], ["O", "4e", 0, 0, 0.0698], ["O", "4e", 0, 0, 0.2098], ["O", "8g", 0, 0.5, 0.1392]], "relaxed_in": "r²SCAN", "starting_structure": "a calculated one from the Alexandria database"}, "ground_state": {"method": "r²SCAN", "program": "our DFT code", "energy_above_hull_meV_per_atom": 91, "magnetic_order": "ferromagnetic", "kind_of_order_is_decided_in_this_method": false}, "notes_on_the_results": {"notes": ["No conductivity was calculated, since the Boltzmann equation needs every phonon to be real.", "The imaginary modes weren't calculated again with more k-points, although too few can make one where the bands are steep.", "There are imaginary modes at 1 of the 4 wavevectors that were calculated. The lowest calculated mode is 88i cm⁻¹ at q = (1/2, 1/2, 0). It has 91% of its kinetic energy on O, and moves the atoms mostly perpendicular to c. O moves furthest. So in r²SCAN the crystal would distort at 0 K, but that functional can invent such a mode in a magnetic metal. In our test it gave a stable ferromagnet (hcp Co) a mode of about 250i cm⁻¹ in two codes, where PBEsol has a real one at 266 cm⁻¹.", "The remaining notes are on the crystal's structure and ground state.", "The magnetic order is undecided, since the lowest states are too close to rank with confidence."]}, "run_times": {"this_property": ["Our DFT code, r²SCAN single point, 52 runs (spin-polarised): from 18 s (17 atoms, 200 k-points) to 4.5 min (34 atoms, 100 k-points) on 16 vCPUs (AMD EPYC), summing to 1.8 h.", "phonopy, phonon spectrum and thermal properties from given force constants (17 atoms): 3 s on 4 vCPUs (AMD EPYC).", "phonopy, phonon density of states from given force constants (17 atoms): 2 s on 4 vCPUs (AMD EPYC).", "Together these used 28 vCPU-hours."]}}